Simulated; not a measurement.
{"formula": "Sc2GeTe", "space_group": "P6_3/mmc", "property": "electric field gradients and quadrupole couplings", "method": {"name": "r²SCAN", "program": "dft", "known_error": "In our tests on 74 crystals, 83 quadrupole couplings of various elements lay typically 10% from the measured ones, and within 25% four times in five, though small ones can be far off."}, "notes": ["The gradients are for atoms at rest. Vzz is the tensor's principal value of largest size. A coupling is the size of eQVzz/h, for the isotope's tabulated quadrupole moment Q (Stone, IAEA, INDC(NDS)-0833, 2021).", "Spin–orbit coupling is left out, which can move the gradients at and beside Te. In our tests it moved some heavy elements' by next to nothing, and Bi's in Bi₂Se₃ by over half."], "caution": "Some of these results are doubtful; see the notes after them.", "values": {"sites": {"Sc": {"Vzz_1e21_V_per_m2": -0.2, "asymmetry": 0.0, "Vzz_axis": "along c", "isotope": "45Sc", "quadrupole_coupling_size_MHz": 1.06, "highest_NQR_line_MHz": 0.227}, "Ge": {"Vzz_1e21_V_per_m2": 1.28, "asymmetry": 0.0, "isotope": "73Ge", "quadrupole_coupling_size_MHz": 6.08, "highest_NQR_line_MHz": 1.01}, "Te": {"Vzz_1e21_V_per_m2": 0.98, "asymmetry": 0.0}}}, "structure": {"cell": {"a": 4.018, "c": 13.396}, "sites": [["Sc", "4f", "1/3", "2/3", 0.6078], ["Ge", "2a", 0, 0, 0], ["Te", "2c", "1/3", "2/3", 0.25]], "relaxed_in": "r²SCAN", "starting_structure": "a guess, made by putting other elements into another crystal's structure, and relaxing or resizing it with learned potentials"}, "ground_state": {"method": "r²SCAN", "program": "dft", "energy_above_hull_meV_per_atom": 0, "magnetic_order": "none"}, "notes_on_the_results": {"notes": ["At Ge and Te, a coarser mesh of k-points may change the gradient by up to a quarter, or by 0.04 × 10²¹ V/m² where it is small.", "The remaining notes are on the crystal's structure and ground state.", "Learned potentials relaxed some other structures of this formula and put them higher, and DFT didn't calculate them, so one may still be lower."]}, "run_times": {"this_property": ["r²SCAN single point with electric field gradients (8 atoms, 2,400 k-points): 7 s on 16 vCPUs (AMD EPYC).", "r²SCAN single point with electric field gradients (8 atoms, 1,280 k-points): 16 s on 4 vCPUs (AMD EPYC).", "Together these used 2.9 vCPU-minutes."]}}